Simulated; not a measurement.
{"formula": "Sc2MgZr", "space_group": "P4mm", "property": "magnetic ground state among collinear orders", "method": {"name": "r²SCAN", "program": "dft", "known_error": "On metals with no moment on V to Ni or in an f shell in our tests, it told rightly whether a magnet has a net moment or is an antiferromagnet in 4 of 7, gave moments to 7 of 18 that have no magnetic order, and made weak magnets' moments several times too large. Its competing phases and elements may have used any of our builds. Put on one zero, their energies agreed within 0.13 meV per atom in nine of ten, but about one magnetic run in fifty ended in another state."}, "notes": ["The moments are spins alone, and a site's is that within a sphere whose radius is about 0.4 of its atom's shortest bond.", "A label such as Sc1 counts that element's sites, in the structure's order.", "r²SCAN can give a metal moments that are too large, or that the real one lacks, and can choose the wrong order."], "caution": "Some of these results are doubtful; see the notes after them.", "values": {"magnetic_order": "antiferromagnetic", "kind_of_order_is_decided_in_this_method": true, "net_moment_μB_per_formula_unit": 0.0, "site_moments_μB": {"Sc1": [0.13, -0.13], "Sc2": [0.51, -0.51], "Zr": [0.04, -0.04]}, "list_of_orders": [{"order": "the ground state's order", "energy_meV_per_magnetic_atom": -4.9}, {"order": "another order", "energy_meV_per_magnetic_atom": -2.6}, {"order": "parallel spins", "energy_meV_per_magnetic_atom": 0}, {"order": "spins opposed in 1/4 of the Sc2–Sc2 pairs at 3.28 Å and half at 4.64 Å", "energy_meV_per_magnetic_atom": 6.5}]}, "structure": {"cell": {"a": 3.284, "c": 8.82}, "sites": [["Sc", "1a", 0, 0, 0], ["Sc", "1b", 0.5, 0.5, 0.26], ["Mg", "1a", 0, 0, 0.5113], ["Zr", "1b", 0.5, 0.5, 0.7598]], "relaxed_in": "r²SCAN", "starting_structure": "a calculated one from the Alexandria database"}, "ground_state": {"method": "r²SCAN", "program": "dft", "energy_above_hull_meV_per_atom": 51}, "notes_on_the_results": {"notes": ["By their coarse meshes of k-points, the list's energies can be several meV off.", "The crystal lies 51 meV per atom above another structure of this formula, one from OQMD in space group P4/mmm.", "Spins are parallel out to 7.34 Å, and opposed in all of the Sc2–Sc2 pairs at 8.82 Å and in none at 9.29 Å. The spins form alternating (001) layers, 8.8 Å apart.", "This is the lowest state found from ten collinear starts. The list's distances and energies, per magnetic atom, are from rougher runs with fewer k-points, on the structure relaxed from parallel spins. With the full k-points, and relaxed only where that promised a gain, this state lies 5.4 meV per magnetic atom below parallel spins. Relaxing this order promised next to no gain, so its structure is the one to which the parallel start relaxed. The list leaves out further states, from +31 up. The atoms that count as magnetic here are half of the Sc."]}}